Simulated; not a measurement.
{"capacitor": "A film of polar (Pca2₁) Hf₀.₅Zr₀.₅O₂ (001), 8 cation planes thick, at the polar bulk's lattice, between NbN(110) electrodes", "model": "It's a periodic stack at 0 K, which starts as one domain with abrupt, coherent interfaces, though the search may move their outermost anions. One slab of the electrode joins the film's top to the next image's bottom, which shorts the capacitor. The cell's area is 79.2 Å², each plane has 6 of the film's cations, and the electrodes are strained onto it. The alloy is one ordered arrangement, with the same composition in every layer, so its gap can differ from a random alloy's. Unless a change is named, the film starts stoichiometric, with each face ending in half of a plane of O, one for each outermost cation. Polarisation is counted from the cubic fluorite's, with every O kept between its two planes of cations.", "method": "Plane-wave PAW DFT in VASP 6.6.1 at 520 eV, with 2 irreducible k-points, Gaussian smearing of 0.15 eV and no spin. For each face the learned potential PET-MAD proposed structures, from a basin-hopping search of the registry and the outermost atoms' places, at one orientation of the electrode. Where it found several low ones, they were ranked by three DFT steps each, in a film of 6 cation planes whose middle was held as in the bulk. The whole stack's atoms and its third cell vector were then relaxed in r²SCAN+rVV10, with PET-MAD proposing the steps. Every other method is a single point on that structure. A barrier is the distance from the Fermi level to the film's band edge, extrapolated to its outermost cations along the straight line of the electrostatic potential at its middle's atoms, whose slope is the field. In a polar (001) fluorite that line is fitted with a tail from each face, which falls to 31% a plane, so its field is the one that the middle would have without the faces' distortions. r²SCAN+rVV10's edges are those of a crystal that repeats the film's middle, on a Γ-centred mesh and without spin–orbit coupling. Each other method's edges are those, moved by its difference from r²SCAN+rVV10 in the bulk. r²SCAN+rVV10, PBEsol, LDA and RPBE, whose gaps are too small, are each self-consistent in the whole stack, as is TASK, whose gap is wider. The values with HSE06's edges keep r²SCAN+rVV10's potential and Fermi level in the stack. The polarisation is the Berry phase of the crystal that repeats the middle, and the displacement field adds the electrons' response to the film's field, by PBEsol's optical permittivity. A layer's offset is null where it lacks a fifth or more of the bulk's anions. A contact is a pair within 1.2 times the sum of its covalent radii, and isn't a bond where anions lie between two metals.", "known_errors": "These ideal interfaces miss our marks against measured ones, which are rough, oxidised and full of defects. Our 52 barriers with HSE06's edges are a mean of 0.6 eV (28%) off, counting three that we couldn't calculate as wholly wrong, and their changes between electrodes 0.47 eV (94%), with 71% of signs right. In GaN the Fermi level always came out too near the valence band, by up to 1.2 eV. In our own tests, HSE06 in the whole stack differed from its edges alone by a mean of 0.15 eV, and by up to 0.7 (25%). An electrode twice as thick moved two stacks' barriers by up to 0.07 eV (3%), and Quantum ESPRESSO matched VASP's PBEsol barriers to a mean of 0.01 eV (under 1%). The barriers' changes on switching also miss our mark. Eight are a mean of 0.7 eV (130%) from measured ones, which is worse than guessing no change. SrRuO₃'s screening length on BaTiO₃ is 2.1 and 3.4 times two measured ones. An electrode twice as thick moved two stacks' changes by 0.05 eV (14 and 10%). Faces of nearly the same energy can have very different barriers, and the search can miss a lower one. Between HfO₂, Hf₀.₅Zr₀.₅O₂ and ZrO₂ on one electrode, beyond the usual shift between those films, 30% of the barriers differed by over 0.25 eV (14% of their mean), and the worst by 2.5 eV, which can reverse the change on switching. So such a difference may come from the face that was found, and not from the film or electrode.", "the_film's_bulk": {"lattice": "stress-free", "atoms_in_its_cell": 12, "that_cell's_r²SCAN+rVV10_edges_A": [5.245, 5.035, 5.057], "angles_deg": [90.0, 90.0, 90.0], "gaps_eV": {"r²SCAN+rVV10": 4.59, "PBEsol": 4.03, "LDA": 3.97, "RPBE": 4.14, "TASK": 5.33, "HSE06": 5.75}, "the_polar_phase's_r²SCAN+rVV10_polarisation_across_the_film_uC_per_cm2": 54.7, "its_PBEsol_optical_permittivity": 5.22}, "the_electrodes": {"crystal": "rock-salt NbN", "face": "NbN(110)", "r²SCAN+rVV10_bulk_a_b_c_A": [4.403, 4.403, 4.403], "principal_strains_to_fit_the_film_percent": [-1.0, -2.7], "atomic_planes": 6, "atoms_in_its_first_plane": {"Nb": 6, "N": 6}}, "on_switching": {"about": "The downward state is the upward one inverted. Each polarity has its own lowest interfaces, so these include any change in their bonding or registry, which a real electrode may not follow. The effective screening length is ε₀ times the barrier's change over the displacement field's, and is negative where that bonding outweighs the imperfect screening.", "either_electrode": {"electron_barrier_with_the_polarisation_pointing_away_less_towards_it_eV": {"the_methods_agree_in_sign": "yes"}}}, "polarised_upwards": {"outcome": "It stays polar, with 67% of the bulk's polarisation across its middle.", "between_the_outermost_cation_planes_A": 17.86, "barriers_at_the_bottom_and_top_eV": {"HSE06's edges on r²SCAN+rVV10's line-up": {"for_electrons": [2.33, 0.78], "for_holes": [3.42, 4.97]}, "r²SCAN+rVV10": {"for_electrons": [1.91, 0.36], "for_holes": [2.68, 4.24]}, "PBEsol": {"for_electrons": [1.7, 0.27], "for_holes": [2.32, 3.76]}, "LDA": {"for_electrons": [1.68, 0.24], "for_holes": [2.3, 3.74]}, "RPBE": {"for_electrons": [1.75, 0.3], "for_holes": [2.39, 3.84]}, "TASK": {"for_electrons": [2.19, 0.51], "for_holes": [3.14, 4.81]}, "PBEsol_on_a_finer_k-mesh": {"for_electrons": [1.7, 0.26], "for_holes": [2.33, 3.76]}}, "r²SCAN+rVV10_in_the_middle": {"upward_polarisation_of_its_structure_at_no_field_uC_per_cm2": 36.7, "upward_displacement_field_uC_per_cm2": 32.7, "strain_across_the_film_percent": 0.6}, "r²SCAN+rVV10_cation_planes_from_the_bottom": {"height_A": [0.0, 2.54, 5.13, 7.68, 10.22, 12.77, 15.32, 17.86], "cations'_offset_above_their_layer's_anions_A": [null, 0.15, 0.2, 0.2, 0.2, 0.2, 0.18, null], "that_offset_in_the_bulk_A": [0.29, 0.29, 0.29, 0.29, 0.29, 0.29, 0.29, 0.29], "states_at_the_Fermi_level_per_eV_and_cation": [0.059, 0.003, 0.00026, 3.3e-05, 0.00011, 0.0013, 0.01, 0.11], "nearest_phase_of_each_pair_of_neighbouring_layers": ["polar upwards, but distorted", "polar upwards", "polar upwards", "polar upwards", "polar upwards", "polar upwards", "polar upwards, but distorted"], "cations'_mean_Bader_charge_e": [2.58, 2.67, 2.67, 2.67, 2.67, 2.67, 2.65, 2.48]}, "r²SCAN+rVV10_interfaces": {"bottom": {"outermost_cations_to_the_electrode's_first_plane_A": 2.47, "that_plane's_buckling_A": 0.55, "outermost_non-metals'_heights_beyond_those_cations_A": {"O": [1.0, 1.02, 1.03, 1.05, 1.2, 1.27]}, "contacts_from_the_film_to_the_electrode": [{"pair": "O–Nb", "per_nm2": 15.1, "shortest_and_mean_A": [2.05, 2.17]}, {"pair": "Hf–N", "per_nm2": 3.8, "shortest_and_mean_A": [2.29, 2.38]}, {"pair": "Zr–N", "per_nm2": 3.8, "shortest_and_mean_A": [2.43, 2.6]}, {"pair": "Zr–Nb", "per_nm2": 10.1, "shortest_and_mean_A": [2.9, 3.44]}, {"pair": "Hf–Nb", "per_nm2": 11.4, "shortest_and_mean_A": [2.91, 3.42]}], "the_film_is_reconstructed_here": "Its atoms under the outermost cations lie up to 0.9 Å from the bulk's sites.", "Bader_charge_of_the_electrode's_nearer_half_e_per_nm2": 1.73, "outermost_non-metals'_mean_Bader_charges_e": {"O": -1.33}, "search": "PET-MAD relaxed 192 structures, and DFT tried 4. In J/m² over the chosen one they had 0.06, 0.09, 0.00, 0.03 in r²SCAN+rVV10, roughly, and -0.05, -0.01, 0.00, 0.02 on PET-MAD."}, "top": {"outermost_cations_to_the_electrode's_first_plane_A": 2.18, "that_plane's_buckling_A": 0.53, "outermost_non-metals'_heights_beyond_those_cations_A": {"O": [0.73, 0.73, 0.73, 0.79, 0.96, 0.96]}, "contacts_from_the_film_to_the_electrode": [{"pair": "O–Nb", "per_nm2": 15.1, "shortest_and_mean_A": [2.12, 2.2]}, {"pair": "Zr–N", "per_nm2": 6.3, "shortest_and_mean_A": [2.14, 2.36]}, {"pair": "Hf–N", "per_nm2": 3.8, "shortest_and_mean_A": [2.2, 2.24]}, {"pair": "Zr–Nb", "per_nm2": 13.9, "shortest_and_mean_A": [2.74, 3.27]}, {"pair": "Hf–Nb", "per_nm2": 13.9, "shortest_and_mean_A": [2.88, 3.49]}], "the_film_is_reconstructed_here": "Its outermost cations lie up to 1.0 Å from the bulk's sites, and its atoms under the outermost cations lie up to 0.8 Å from the bulk's sites.", "Bader_charge_of_the_electrode's_nearer_half_e_per_nm2": 0.3, "outermost_non-metals'_mean_Bader_charges_e": {"O": -1.34}, "search": "PET-MAD relaxed 192 structures, and DFT tried 4. In J/m² over the chosen one they had 0.04, 0.05, 0.00, 0.40 in r²SCAN+rVV10, roughly, and -0.05, -0.04, 0.00, 0.48 on PET-MAD."}}, "r²SCAN+rVV10_structure": {"formula": "O96Hf24Zr24Nb36N36", "cell_A": [[5.245, 0.0, 0.0], [0.005, 15.105, 0.0], [0.89, 5.115, 30.489]], "only_these_atoms_are_printed": "those from 0.7 Å inside the outermost cations' planes to 3.7 Å outside"}}, "run_times": ["r²SCAN+rVV10 relaxation of the film's bulk crystal in VASP (12 atoms): 974 s on 32 vCPUs (AMD EPYC).", "r²SCAN+rVV10, PBEsol, LDA, RPBE, TASK band edges of the film's bulk crystal in VASP (12 atoms): 110 s on 32 vCPUs (AMD EPYC).", "HSE06 band edges of the film's bulk crystal in VASP (12 atoms): 2,856 s on 32 vCPUs (AMD EPYC).", "r²SCAN+rVV10 Berry phases and PBEsol optical permittivity of the film's bulk crystal in VASP (12 atoms): 1,084 s on 32 vCPUs (AMD EPYC).", "r²SCAN+rVV10 relaxation of an electrode's bulk crystal in VASP (8 atoms): 891 s on 16 vCPUs (AMD EPYC).", "search for an interface's structure with the learned potential PET-MAD, 2 runs (144 atoms): 666 to 775 s each on 32 vCPUs (Intel Xeon).", "first relaxation of a capacitor with the learned potential PET-MAD, 8 runs (180 to 216 atoms): 22 to 44 s each on 8 vCPUs (AMD EPYC, Intel Xeon).", "r²SCAN+rVV10 relaxation of a capacitor in VASP, with steps from PET-MAD, 10 runs (180 to 216 atoms): 1,827 to 8,785 s each on 32 vCPUs (AMD EPYC, Intel Xeon).", "r²SCAN+rVV10 single point of a capacitor in VASP, with Bader charges by critic2 (216 atoms): 1,818 s on 32 vCPUs (AMD EPYC).", "PBEsol, LDA, RPBE single points of a capacitor in VASP (216 atoms): 2,492 s on 32 vCPUs (AMD EPYC).", "PBEsol single point of a capacitor in VASP (216 atoms): 1,967 s on 32 vCPUs (AMD EPYC).", "r²SCAN+rVV10 single point of a capacitor with spin in VASP (216 atoms): 4,465 s on 32 vCPUs (AMD EPYC).", "TASK single point of a capacitor in VASP (216 atoms): 1,772 s on 32 vCPUs (AMD EPYC).", "r²SCAN+rVV10 band edges and Berry phase of a crystal that repeats the film's middle in VASP (12 atoms): 132 s on 32 vCPUs (AMD EPYC)."]}